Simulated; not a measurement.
{"formula": "SrZrTiIr2", "space_group": "I-4m2", "property": "Mössbauer parameters", "of": {"nucleus": "193Ir"}, "method": {"name": "r²SCAN", "program": "dft", "known_error": "These runs use's own PAW data, which differ from the ground state's."}, "notes": ["Spin–orbit coupling is left out, which can move the gradients at and beside Ir. In our tests it moved some heavy elements' by next to nothing, and Bi's in Bi₂Se₃ by over half."], "values": {"sites": {"Ir": {"isomer_shift_mm_per_s": 2.78, "quadrupole_splitting_mm_per_s": -4.8, "Vzz_1e21_V_per_m2": -30.9, "asymmetry": 0.18, "Vzz_axis": "along c (towards a neighbouring Ir)"}}}, "structure": {"cell": {"a": 4.421, "c": 11.096}, "sites": [["Sr", "2a", 0, 0, 0], ["Zr", "2c", 0, 0.5, 0.25], ["Ti", "2d", 0, 0.5, 0.75], ["Ir", "4e", 0, 0, 0.3802]], "relaxed_in": "r²SCAN", "starting_structure": "a calculated one from the Alexandria database"}, "ground_state": {"method": "r²SCAN", "program": "dft", "energy_above_hull_meV_per_atom": 87, "magnetic_order": "none"}, "notes_on_the_results": {"notes": ["The parameters are for atoms at rest. Velocities are for the γ ray of 73 keV. The splitting has the sign of eQVzz, for the ground level's tabulated quadrupole moment Q of +751 mb (Stone, IAEA, INDC(NDS)-0833, 2021).", "By Löwdin's projections in the DFT code, Ir's d orbitals hold 8.05 electrons, and dxy + dx²−y² − (dxz + dyz)/2 − dz² is +0.06, with z along the axis of Vzz. These counts move charge from anions to cations, so they compare only between sites with like neighbours, and to about 0.03 electron. A positive imbalance makes Vzz more positive, but uneven p orbitals, which aren't counted, often outweigh it.", "The isomer shift is against Ir metal, from the density at the nucleus by a straight line that is fitted to the measured shifts of 7 sites. So few sites make the known error itself unsure, and five of them are complex ions, which we calculated in salts of our own choice."]}, "run_times": {"this_property": ["r²SCAN single point with electric field gradients (5 atoms, 4,000 k-points): 70 s on 4 vCPUs (Intel Xeon).", "r²SCAN single point with electric field gradients on a coarser k-mesh as a check (5 atoms, 1,600 k-points): 19 s on 4 vCPUs (Intel Xeon).", "r²SCAN single point (5 atoms, 864 k-points): 19 s on 4 vCPUs (Intel Xeon).", "Together these used 7.2 vCPU-minutes."]}}